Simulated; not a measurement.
{"formula": "MoSe2", "space_group": "P-6m2", "property": "large polarons", "method": {"name": "r²SCAN+rVV10, by Fröhlich's model and Feynman's solution of it, from the band masses, the Born charges and the vibrations at Γ, with the response to a field in r²SCAN", "program": "dft", "known_error": "In our tests on six simple semiconductors and halides, the electrons' coupling lay within 20% of the value that follows from measurements in five (listed by Devreese, arXiv:cond-mat/0004497) and was half of it in CuCl (whose measured phonon we took from memory), and holes, edges of d or f bands and compounds of Pb, Bi or Po weren't tested."}, "notes": ["Spin–orbit coupling is left out. Where an edge is made of the levels of Se, other than s levels, it can change that carrier's mass severalfold, and the other values change with the mass.", "Masses are in electron masses, at the polar phonons' energy from each band edge, and α is the Fröhlich coupling. The model leaves out short-range forces, which can trap a carrier whatever its α.", "Here k is in the reciprocal vectors of the cell that is given.", "The remaining notes are on the crystal's structure and ground state.", "The gap in r²SCAN+rVV10 is typically 20 to 30% too narrow, by our tests."], "caution": "Some of these results are doubtful; see the notes after them.", "values": {"electron_frohlich_coupling": 0.031, "electron_polaron_binding_meV": 1.1, "electron_polaron_mass_m_e": 0.7, "hole_frohlich_coupling": 0.042, "hole_polaron_binding_meV": 1.5, "hole_polaron_mass_m_e": 1.2, "mean_longitudinal_polar_phonon_meV": 37}, "structure": {"cell": {"a": 3.302, "c": 7.165}, "sites": [["Mo", "1a", 0, 0, 0], ["Se", "2h", "1/3", "2/3", 0.2314]], "relaxed_in": "r²SCAN+rVV10", "starting_structure": "a calculated one from the Alexandria database"}, "ground_state": {"method": "r²SCAN+rVV10", "program": "dft", "energy_above_hull_meV_per_atom": 26, "magnetic_order": "none"}, "notes_on_the_results": {"notes": ["ε∞ is 11.19 and ε₀ is 11.4, and 1/ε∞ − 1/ε₀, as a mean over directions, is 0.00193. The longitudinal polar modes that screen most lie at about 36 meV.", "Electrons, at a point near k = (0.18, 0.18, 0): the conductivity mass is 0.70, and α uses ⟨√m⟩² = 0.70. Summed over the polar modes, α is 0.03, and with a mean phonon of 37 meV the length √(ħ/2mω) is 12.2 Å. The polaron is bound by 1.1 meV, and its mass is 0.70. Another valley at K, 0.07 eV further from the gap, is left out.", "Holes, at A: the conductivity mass is 1.2, and α uses ⟨√m⟩² = 1.3. Summed over the polar modes, α is 0.04, and with a mean phonon of 36 meV the length √(ħ/2mω) is 9.1 Å. The polaron is bound by 1.5 meV, and its mass is 1.2. Another valley at H, 0.13 eV further from the gap, is left out.", "In this method a strain lowers the structure's energy, so it is mechanically unstable, and these values are for it undistorted.", "With so narrow a calculated gap, ε∞ and a light band's mass can be far off, and the polarons' values with them.", "The remaining notes are on the crystal's structure and ground state.", "The crystal lies 26 meV per atom above another structure of this formula, one from the Materials Project in space group R3m.", "Another structure of this formula, one from the Materials Project in space group P6_3/mmc, lies 20 meV per atom below the crystal."]}, "run_times": {"this_property": ["r²SCAN+rVV10 finite-difference Γ-point phonons with their ground state (3 atoms, 256 k-points): 30 s on 4 vCPUs (Intel Xeon).", "r²SCAN DFPT permittivity and Born charges with their ground state (3 atoms, 256 k-points, further k-points of its own for the field's response): 26 s on 4 vCPUs (Intel Xeon).", "r²SCAN+rVV10 single point with band energies, 8 runs (3 atoms, 196 k-points): from 3 s (bands at 1 k-point) to 5 s (bands at 99 k-points) on 4 vCPUs (Intel Xeon), summing to 27 s.", "Together these used 5.5 vCPU-minutes."]}}